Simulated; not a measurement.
{"series": "Co through openings in monolayer InSe", "what_changes": "the opening", "about": "These values are gathered from the members' own records, and the series may have further members that aren't given here. A pair of members is compared in the methods that have both. The methods disagree on it if two put it in opposite orders, each by more than any stated margin, and it's otherwise too close to tell if one is within that margin. Signs are counted likewise. A percentage is null where the mean size is within the margin. Agreement between methods doesn't show that they're right.", "quantities": [{"quantity": "the barrier for one neutral atom to pass through, from where it lands on the upper face (0 where it falls into the opening; a low one can hide a deep trap, as it leaves out the energy to get away), in eV", "methods_and_checks": ["Plane-wave PAW DFT in our DFT code, on a neutral, free-standing sheet. r²SCAN+rVV10 (in TaS₂ and NbS₂, rev-vdW-DF2) relaxed the minima and paths, which the learned potential PET-MAD-S 1.6 proposed, and the other functionals are single points at its structures. The barriers are unchecked, as we found no measured one for a metal's passage through a known opening. Against related measurements, mostly on supported sheets or bulk crystals, r²SCAN+rVV10 missed two of our marks. Taking a top under the free atom's energy plus 0.3 eV as passable, it gave 4 of 5 reported outcomes (3 of them inferred with DFT's help), but not the only one that was blocked, Au at bilayer silica. For K on graphene it gave a binding 46% (0.46 eV) stronger, and a height just over 7% lower, than those on graphite, against marks of 25% and 7%. It met our marks on 6 bond lengths in graphene's holes (1.2% off on average; 4 are EXAFS fits of N-doped carbon powders) and on adatoms' sites and magnetism (5 of 6 right, but not Co's site). The search can miss a lower path or minimum. A second one, with other random starts and twice the effort, moved 5 of 58 random cases' barriers by over 0.1 eV: one down by 0.4 eV (53%), and four up by 8 to 14%. Another learned potential led DFT to a barrier over 0.1 eV lower in 2 of 27 (by 4 to 5%), and to such a deeper minimum in 1 of 28 (by 7% of its binding). Cells about twice as large moved 10 barriers by 0.05 eV on average (1.5% of their mean, but 45% of the smallest), and their binding energies by up to 7%, though the cases that depend most on the k-mesh weren't among them. In 4 cases VASP, on the same structures, differed by up to 0.02 eV in the barrier (at most 8%) and up to 0.13 eV in the binding energy (29% of that one)."], "members": [{"member": "no defect", "note": "A trap lies on the path, out of which the atom has to climb about 1.1 eV in r²SCAN+rVV10, more than the barrier from above.", "r²SCAN+rVV10": 0.6, "HSE06+rVV10": 0.54, "rev-vdW-DF2": 0.51, "RPBE": 0.62}, {"member": "one Se vacancy in the upper face", "note": "On the way from below the atom meets a trap, out of which it has to climb about 0.6 eV in r²SCAN+rVV10, more than the barrier from that side.", "r²SCAN+rVV10": 0.76, "HSE06+rVV10": 0.65, "rev-vdW-DF2": 0.73, "RPBE": 0.8}], "agreement": {"margin": 0.1, "all methods": {"on_each_member's_sign": {"agree": 2, "disagree": 0}, "on_each_pair's_order": {"agree": 1, "disagree": 0}}, "HSE06+rVV10 against r²SCAN+rVV10": {"on_each_member's_sign": {"agree": 2, "disagree": 0}, "on_each_pair's_order": {"agree": 1, "disagree": 0}, "mean_difference": -0.085, "mean_absolute_difference_as_percent_of_the_mean_size": 12.5, "mean_absolute_difference_in_changes_between_members_as_percent_of_their_mean_size": 31.3}, "rev-vdW-DF2 against r²SCAN+rVV10": {"on_each_member's_sign": {"agree": 2, "disagree": 0}, "on_each_pair's_order": {"agree": 1, "disagree": 0}, "mean_difference": -0.06, "mean_absolute_difference_as_percent_of_the_mean_size": 8.8, "mean_absolute_difference_in_changes_between_members_as_percent_of_their_mean_size": 37.5}, "RPBE against r²SCAN+rVV10": {"on_each_member's_sign": {"agree": 2, "disagree": 0}, "on_each_pair's_order": {"agree": 1, "disagree": 0}, "mean_difference": 0.03, "mean_absolute_difference_as_percent_of_the_mean_size": 4.4, "mean_absolute_difference_in_changes_between_members_as_percent_of_their_mean_size": 12.5}}}, {"quantity": "the atom's binding energy in the deepest minimum that was found at the opening with the sheet's atoms in their places, from the free atom (positive where it binds), in eV", "methods_and_checks": ["Plane-wave PAW DFT in our DFT code, on a neutral, free-standing sheet. r²SCAN+rVV10 (in TaS₂ and NbS₂, rev-vdW-DF2) relaxed the minima and paths, which the learned potential PET-MAD-S 1.6 proposed, and the other functionals are single points at its structures. The barriers are unchecked, as we found no measured one for a metal's passage through a known opening. Against related measurements, mostly on supported sheets or bulk crystals, r²SCAN+rVV10 missed two of our marks. Taking a top under the free atom's energy plus 0.3 eV as passable, it gave 4 of 5 reported outcomes (3 of them inferred with DFT's help), but not the only one that was blocked, Au at bilayer silica. For K on graphene it gave a binding 46% (0.46 eV) stronger, and a height just over 7% lower, than those on graphite, against marks of 25% and 7%. It met our marks on 6 bond lengths in graphene's holes (1.2% off on average; 4 are EXAFS fits of N-doped carbon powders) and on adatoms' sites and magnetism (5 of 6 right, but not Co's site). The search can miss a lower path or minimum. A second one, with other random starts and twice the effort, moved 5 of 58 random cases' barriers by over 0.1 eV: one down by 0.4 eV (53%), and four up by 8 to 14%. Another learned potential led DFT to a barrier over 0.1 eV lower in 2 of 27 (by 4 to 5%), and to such a deeper minimum in 1 of 28 (by 7% of its binding). Cells about twice as large moved 10 barriers by 0.05 eV on average (1.5% of their mean, but 45% of the smallest), and their binding energies by up to 7%, though the cases that depend most on the k-mesh weren't among them. In 4 cases VASP, on the same structures, differed by up to 0.02 eV in the barrier (at most 8%) and up to 0.13 eV in the binding energy (29% of that one)."], "members": [{"member": "no defect", "r²SCAN+rVV10": 3.04, "HSE06+rVV10": 2.19, "rev-vdW-DF2": 3.36, "RPBE": 2.59}, {"member": "one Se vacancy in the upper face", "r²SCAN+rVV10": 4.21, "HSE06+rVV10": 3.25, "rev-vdW-DF2": 4.5, "RPBE": 3.7}], "agreement": {"margin": 0.1, "all methods": {"on_each_member's_sign": {"agree": 2, "disagree": 0}, "on_each_pair's_order": {"agree": 1, "disagree": 0}}, "HSE06+rVV10 against r²SCAN+rVV10": {"on_each_member's_sign": {"agree": 2, "disagree": 0}, "on_each_pair's_order": {"agree": 1, "disagree": 0}, "mean_difference": -0.905, "mean_absolute_difference_as_percent_of_the_mean_size": 25.0, "mean_absolute_difference_in_changes_between_members_as_percent_of_their_mean_size": 9.4}, "rev-vdW-DF2 against r²SCAN+rVV10": {"on_each_member's_sign": {"agree": 2, "disagree": 0}, "on_each_pair's_order": {"agree": 1, "disagree": 0}, "mean_difference": 0.305, "mean_absolute_difference_as_percent_of_the_mean_size": 8.4, "mean_absolute_difference_in_changes_between_members_as_percent_of_their_mean_size": 2.6}, "RPBE against r²SCAN+rVV10": {"on_each_member's_sign": {"agree": 2, "disagree": 0}, "on_each_pair's_order": {"agree": 1, "disagree": 0}, "mean_difference": -0.48, "mean_absolute_difference_as_percent_of_the_mean_size": 13.2, "mean_absolute_difference_in_changes_between_members_as_percent_of_their_mean_size": 5.1}}}]}